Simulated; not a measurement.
{"formula": "TlPu3O9", "space_group": "P-1", "property": "magnetic ground state among collinear orders", "method": {"name": "r²SCAN+U (U = 1 eV on Pu)", "program": "dft", "known_error": "Our tests don't give its error for the magnetic order of a compound of Np or Pu, and it can choose the wrong order, or give one to a crystal that really has none."}, "notes": ["The moments are spins alone, and a site's is that within a sphere whose radius is about 0.4 of its atom's shortest bond.", "A label such as Pu3 counts that element's sites, in the structure's order.", "The values with spin–orbit coupling rest on a further run, with no atom moved and the spins started along c. All the others leave it out. A small change in an actinide's spin doesn't show that the coupling matters little.", "The moments on plutonium are the spins alone, without the orbital moment, which opposes the spin and is usually as large or larger. The real moments on plutonium, and their order, may be quite different, or they may vanish.", "With spin–orbit coupling a gap in r²SCAN+U is usually too narrow, so it needn't be nearer the real one than the gap without.", "With a U, an order of the f orbitals can distort a crystal far more than it really does."], "caution": "Some of these results are doubtful; see the notes after them.", "values": {"magnetic_order": "ferromagnetic", "kind_of_order_is_decided_in_this_method": true, "net_moment_μB_per_formula_unit": 7.0, "magnetisation_T": 0.37, "site_moments_μB": {"Pu3": 2.53, "Pu6": 1.95, "Pu4": 1.96, "Pu5": 1.91, "Pu1": 1.86, "Pu2": 2.61, "O2": -0.11, "O9": -0.17, "O1": -0.11, "O6": -0.11, "O5": -0.15, "O4": -0.15, "O3": -0.12, "O7": -0.13, "O8": -0.12}, "with_spin_orbit": {"sizes_of_spin_moments_μB": {"Pu": {"from": 1.74, "to": 2.44}, "O": 0.11}, "net_spin_moment_μB_per_formula_unit": 6.64}, "without_it_on_the_same_k_points": {"sizes_of_spin_moments_μB": {"Pu": {"from": 1.86, "to": 2.61}, "O": 0.13}, "net_spin_moment_μB_per_formula_unit": 7.0}}, "structure": {"cell": {"a": 7.954, "b": 7.968, "c": 8.075, "alpha": 86.31, "beta": 88.03, "gamma": 60.6}, "sites": [["Tl", "2i", 0.4469, 0.6019, 0.2634], ["Pu", "1a", 0, 0, 0], ["Pu", "1b", 0, 0, 0.5], ["Pu", "1c", 0, 0.5, 0], ["Pu", "1d", 0.5, 0, 0], ["Pu", "1f", 0.5, 0, 0.5], ["Pu", "1g", 0, 0.5, 0.5], ["O", "2i", 0.0427, 0.0411, 0.7786], ["O", "2i", 0.0702, 0.5077, 0.2735], ["O", "2i", 0.0816, 0.694, 0.5393], ["O", "2i", 0.085, 0.6755, 0.9482], ["O", "2i", 0.2663, 0.9117, 0.4602], ["O", "2i", 0.2846, 0.9017, 0.0577], ["O", "2i", 0.311, 0.25, 0.9344], ["O", "2i", 0.3236, 0.2523, 0.5535], ["O", "2i", 0.476, 0.0784, 0.2517]], "relaxed_in": "r²SCAN+U (U = 1 eV on Pu)", "starting_structure": "a calculated one from the Alexandria database"}, "ground_state": {"method": "r²SCAN+U", "program": "dft", "energy_above_hull_meV_per_atom": 196}, "notes_on_the_results": {"notes": ["By their coarse meshes of k-points, the list's energies can be several meV off.", "The runs in the list of orders had another structure, spin state or filling of the orbitals than the ground state, so their energies don't measure the coupling of its spins.", "The crystal's relaxation began in space group P6/mmm with 13 atoms in the primitive cell, and didn't keep that symmetry.", "The pairs that O bridges at over 140° are Pu–O–Pu at 3.98 to 4.04 Å (140 to 149°).", "This is the lowest state found from 29 collinear starts. The list's distances and energies, per Pu, are from rougher runs with fewer k-points, on one structure from earlier in the search, far from the final one. With the two compared states relaxed and with the full k-points, the best other state (spins opposed in half of the pairs at 3.98 Å, all at 4.02 Å, none at 4.05 Å and none at 5.50 Å) lies 8.6 meV per Pu higher. The list leaves out further states, from +19.9 up. In the list, the states at 0 and +18.6 are metals.", "Parallel spins gain 285 meV per Pu by a distortion that changes the crystal's symmetry, to which an opposed order led, and the comparison allows for that. Much of that gain may come from another filling of the f orbitals, and not from the atoms' moves.", "The electrons with a U may settle in several states, and this is the lowest that a search found in this cell. The orbitals with a U have less symmetry than the starting structure, and the atoms were free to follow."]}}